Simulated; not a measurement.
{"film": "amorphous InGaZnO₄ of low density (4.75 g/cm³)", "defect": "one added H", "method": "Plane-wave PAW DFT in VASP 6.6.1, with the potentials In_d, Ga_d_GW, Zn, O and H, at 450 eV, in a periodic amorphous cell of about 72 metal atoms, made self-consistent at the one k-point (¼, ¼, ¼). Each run begins with a rough one in PBEsol, which in a charged cell gives a BRMIX warning, as it starts from neutral atoms. Every run is a single point at a structure that r²SCAN relaxed in our DFT code, in a cell that a learned potential had quenched. A defect's structure is a minimum from a search about one site. It needn't be the lowest there, nor its charge the stable one. The cell has one defect for about 100 O, and a uniform background cancels any charge. Its O are matched to the perfect film's by the least movement, which also names any vacant site, and a distance from the defect is from the nearest of that site and its H. r²SCAN and LAK are meta-GGAs, and HSE06 is a screened hybrid. A shift is a core electron's binding energy, as XPS sees it, less its element's mean in the perfect cell. An initial-state shift has no hole, and is that of the depth of r²SCAN's 1s level, for the metals too. A shift with the hole comes from the cost in total energy of taking an electron from one atom's O 1s, In 3d, Ga 2p or Zn 2p shell and out of the cell, while the valence electrons relax, without spin, and the atoms and the other core electrons are held. That cost less the 1s level's depth is set against its mean over eight O, or two atoms of that metal, drawn at random from the perfect cell, and the difference is added to the initial-state shift. A defect's cell is aligned with the perfect one on the levels of the half of the atoms that lie furthest from the defect. The atoms described are any hydroxyl's O, the nearest metal to any H on metal and, where electrons are trapped, the nearby metal or pair of metals whose spheres gain most s electrons in r²SCAN. Beside an H, those must also match the metals that hold the electrons in our DFT code. If that leaves no O or no metal, the most changed one is added, which is that within 4 Å whose 1s level the defect moves most, up or down. In, Ga and Zn count as bonded to O within 2.65, 2.35 and 2.5 Å, and to H within 2.45, 2.2 and 2.25, and H to O within 1.3.", "film's_making": "The film is modelled by 8 cubic, periodic and stoichiometric cells of 168 atoms, with no surface and no hydrogen of their own. A learned potential cooled each from a melt, at 10 K/ps from 1,900 to 700 K, in a swollen box that it then released, which left it less dense, with wider voids. r²SCAN relaxed the cells to zero pressure, though a cube keeps a shear stress of about 1 GPa, and aged them: it put a vacancy (neutral, and +2) or a proton at each O, or a hydride beside each metal atom, relaxed, undid that and relaxed again, and kept any form that was over 0.04 eV lower with no O–O or metal–metal bond. A wider search can still find lower ones. A sputtered or ALD film isn't made so, and its structure may differ.", "known_errors": "An initial-state shift can have the wrong sign beside a defect: in our first 450 or so defects, r²SCAN's hole added 0.4 to 1.0 eV at a hydroxyl, and took 0.3 to 1.0 eV from a metal with trapped electrons, 0.2 ± 0.1 from a hydride's metal and 0.1 ± 0.2 from an O beside a vacancy. Beside a charged defect that was alone, with no free carriers, the shifts would be roughly 0.2 eV higher for each positive charge and lower for each negative one, which can be 100% of them, and that isn't added. The few drawn atoms leave the zero of the shifts with a hole unsure by about 0.04 eV, or 8% of a shift of 0.5 eV. In five defects' cells, a cutoff of 600 eV or four k-points moved r²SCAN's shifts by at most 0.01 eV, or 2% of their mean size. Between gases, such shifts were within about 5% of those of PySCF with all electrons, though each metal had only two or three gases. No larger cell was tried, and no second code has repeated a film.", "lab_check": "Against hydroxyls' measured O 1s shifts in eight crystalline hydroxides and oxyhydroxides, r²SCAN's were 14% (0.16 eV) off on average, mostly too small, which passes our bar of 25%. LAK's and HSE06's were 12% off. In amorphous InGaZnO₄, ZnGa₂O₄ and ZnAl₂O₄, seven separations of O 1s from a metal's line, less the same in that metal's own oxide, were 92% (0.23 eV) off in r²SCAN, which misses that bar, though the sources themselves scatter by 0.1 to 0.3 eV. The shifts of metal–metal bonds in GaSe and InSe had the right sign and were 33% too small, but are too few for a test. No shift at a vacancy or a hydride was checked.", "series": "XPS shifts: added H atoms in amorphous InGaZnO₄ of low density (4.75 g/cm³)", "cell": {"name": "cell 4, site 149", "atoms_with_no_defect": "In24 Ga24 Zn24 O96", "side_Å": 13.71, "film's_density_g/cm³": 4.75}, "charge": "−1", "hydrogen_is": "a hydroxyl", "atoms_within_4_Å_of_the_defect_or_described_below,_by_their_numbers_in_this_cell,_xyz_in_Å": "H 168: 0.00 0.00 0.00; O 143: 0.44 -0.70 0.50; Zn 61: 1.65 0.05 2.06; O 142: 1.69 -0.31 -2.03; O 73: 1.14 2.39 -0.30; O 161: -1.46 -1.06 -1.97; In 11: -0.59 -2.59 0.34; Ga 35: 2.33 -1.29 -0.63; O 113: -2.46 1.18 -0.35; Zn 70: 1.20 1.53 -2.00; Ga 25: -1.98 0.79 -2.03; In 14: 0.75 2.45 1.78; In 19: -3.04 -0.35 0.94; O 130: -1.86 0.81 2.50; O 85: -1.86 -1.83 1.91; Zn 53: 0.22 -1.00 -3.07; O 149: 3.04 -0.73 1.01; O 138: -0.61 1.70 -2.77; O 107: 1.30 -2.94 -0.85; Ga 31: -1.15 -0.70 3.25; O 133: 0.67 -0.90 3.46", "about_this_form": ["A wider search in r²SCAN has since found a lower form at this site and charge.", "Its H is bonded as at charge +1, and metals nearby trap the two further electrons. Except in Ga-rich films with no In, such forms nearly always lie over their site's form at +1 in HSE06, even with the Fermi level at the conduction edge.", "The film doesn't go back once this defect is undone, so its changes include a lasting rearrangement."], "atoms": [{"line": "O 1s of atom 143", "is": "a hydroxyl's O", "neighbours_(and_how_many_O_each_metal_has)": "Zn at 2.11 Å (3 O), In at 2.16 Å (5 O), Ga at 2.28 Å (5 O); H at 0.965 Å", "from_the_defect_Å": 0.97, "in_the_perfect_film": "Zn at 1.88 Å (4 O), In at 2.03 Å (5 O), In at 2.10 Å (5 O)", "moved_from_there_Å": 3.7, "initial-state_shift_in_r²SCAN_eV": 0.76, "of_which_the_change_from_the_perfect_film_eV": 1.04, "shift_with_the_hole_eV": {"r²SCAN": 1.27, "LAK": 1.42, "HSE06": 1.26}}, {"line": "In 3d of atom 14", "is": "a metal with a share of the trapped electrons", "neighbours": "O at 2.12, 2.14 and 2.19 Å; nearest metal Zn at 2.57 Å", "from_the_defect_Å": 3.12, "in_the_perfect_film": "O at 2.03, 2.07, 2.08, 2.19 and 2.38 Å; nearest metal Ga at 3.09 Å", "moved_from_there_Å": 0.48, "s_electrons_gained_in_r²SCAN": 0.21, "initial-state_shift_in_r²SCAN_eV": 0.21, "of_which_the_change_from_the_perfect_film_eV": 0.3, "shift_with_the_hole_eV": {"r²SCAN": -0.33, "LAK": -0.31, "HSE06": -0.36}}], "other_atoms_within_4_Å": {"columns": "the atom (and its neighbours), its distance from the defect in Å, its initial-state shift in r²SCAN, and the change in that from the perfect film, in eV", "rows": ["Zn 61 (3 O, was 4 O) 2.64 0.67 0.25", "O 142 (GaZn2) 2.66 -0.48 -0.23", "O 73 (In2Zn) 2.67 -0.52 -0.10", "O 161 (Ga2Zn, was InGa2Zn) 2.67 0.31 -0.34", "In 11 (5 O) 2.68 0.10 -0.61", "Ga 35 (5 O, was 4 O) 2.74 0.01 -0.25", "O 113 (InGaZn) 2.75 -0.35 -0.26", "Zn 70 (4 O) 2.79 -0.62 0.00", "Ga 25 (4 O) 2.95 -0.10 -0.20", "In 19 (5 O, was 4 O) 3.20 -0.20 -0.42", "O 130 (InGaZn) 3.21 -0.62 -0.77", "O 85 (In2Ga) 3.24 0.05 -0.73", "Zn 53 (4 O) 3.24 0.01 -0.17", "O 149 (InGaZn) 3.29 0.12 -0.50", "O 138 (GaZn2) 3.31 -0.36 -0.04", "O 107 (In2GaZn) 3.32 0.40 -0.54", "Ga 31 (4 O) 3.52 0.04 -0.35", "O 133 (Ga2Zn) 3.63 0.25 -0.01"]}, "initial-state_shifts_in_r²SCAN_of_the_cell's_95_O_other_than_a_hydroxyl's": {"mean_change_from_the_perfect_film_of_the_10_within_4_Å_eV": -0.35, "greatest_eV": {"here": 0.73, "at_the_same_sites_in_the_perfect_film": 0.94}, "number_over_+0.8_eV": {"here": 0, "at_the_same_sites_in_the_perfect_film": 2}}, "rough_addition_to_the_shifts_beside_the_defect_if_it_were_alone,_with_no_background_or_free_carriers,_as_a_point_charge_in_the_film's_calculated_static_permittivity_eV": -0.31, "mean_seconds_for_one_hole_on_16_vCPUs,_with_the_last_two_starting_from_r²SCAN's_orbitals": {"the start in PBEsol": 314, "r²SCAN": 515, "LAK": 657, "HSE06": 2606}, "run_times": ["r²SCAN ground state, with core levels and field gradients, in VASP, 2 runs (168 to 169 atoms): 464 to 566 s each on 16 vCPUs (AMD EPYC, Intel Xeon).", "single points with a core hole in r²SCAN, then LAK, then HSE06, in VASP, 2 runs (169 atoms): 3,877 to 4,309 s each on 16 vCPUs (AMD EPYC).", "LAK ground state, with core levels and field gradients, in VASP (169 atoms): 875 s on 16 vCPUs (AMD EPYC).", "HSE06 ground state, with core levels and field gradients, in VASP (169 atoms): 2,771 s on 16 vCPUs (AMD EPYC)."]}